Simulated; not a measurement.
{"formula": "Rh12Ir3Cu", "space_group": "P4/mmm", "property": "orbital make-up of the electronic states", "method": {"name": "r²SCAN, with Löwdin's projections of the states", "program": "our DFT code", "known_error": "In our tests on 61 crystals, our DFT code and VASP agreed within 0.05 eV on a centre and 1 point on a share nine times in ten, but another choice of orbitals often changes a share by 10 to 60% of itself, and typically moves a centre by 0.1 eV, or by 0.3 for an early metal's d and 0.7 for a metal's p."}, "notes": ["Our DFT code projects the states on free atoms' orbitals, made orthogonal by Löwdin's method, and our own script averages over energy, so counts and shares are approximate.", "A shell's centre is the mean energy of the middle 80% of its filled states, over all its element's atoms, and its marks are the means around their 10% and 90% points. Its count includes its share of the bonds, so a formally empty shell has one too.", "Energies are from the Fermi level, and states are counted down to −12 eV. A shell may have gaps between its marks, so its centre is a mean and needn't be a level. Weight in a distant band can pull a mark far out, and the centre too.", "Densities of states are of both spins, and are converged to about 5%, except beside narrow peaks and in dips. Those at the Fermi level are averaged over about 0.1 eV, so beside a steep edge they take in its tail.", "The rest of the states lies in shells that aren't named, such as most elements' outer s, or in no orbital, as between the atoms. Most metals' empty p shells aren't projected on, so their neighbours' counts and shares take in part of that weight.", "These states are calculated without spin–orbit coupling, which would split Ir 5d."], "structure": {"cell": {"a": 3.802, "c": 15.17}, "sites": [["Rh", "1a", 0, 0, 0], ["Rh", "1b", 0, 0, 0.5], ["Rh", "2g", 0, 0, 0.2501], ["Rh", "4i", 0, 0.5, 0.126], ["Rh", "4i", 0, 0.5, 0.3759], ["Ir", "1c", 0.5, 0.5, 0], ["Ir", "2h", 0.5, 0.5, 0.2529], ["Cu", "1d", 0.5, 0.5, 0.5]], "relaxed_in": "r²SCAN", "starting_structure": "a calculated one from the Alexandria database"}, "values": {"filled_shells": {"Rh 4d": {"electrons_per_atom": 8.2, "centre_eV": -3.15, "lower_mark_eV": -5.7, "upper_mark_eV": -0.7}, "Ir 5d": {"electrons_per_atom": 7.8, "centre_eV": -3.63, "lower_mark_eV": -6.0, "upper_mark_eV": -0.8}, "Cu 3d": {"electrons_per_atom": 9.7, "centre_eV": -2.7, "lower_mark_eV": -4.3, "upper_mark_eV": -1.2}}, "states_at_the_fermi_level_per_eV_per_atom": 1.14, "mean_states_per_eV_per_atom_in_ranges_from_the_fermi_level": {"−1.5 to 0 eV": 1.22, "−0.3 to 0 eV": 1.21, "0 to 0.3 eV": 1.22, "0 to 1.5 eV": 1.01}, "shares_at_the_fermi_level_percent": {"Rh 4d": 74, "Ir 5d": 18, "Cu 3d": 3, "the rest": 5}, "states_at_the_fermi_level_per_eV_per_atom_of_its_element": {"Rh 4d": 1.12, "Ir 5d": 1.1, "Cu 3d": 0.56}}, "ground_state": {"method": "r²SCAN", "program": "our DFT code", "energy_above_hull_meV_per_atom": 25, "magnetic_order": "none"}, "notes_on_the_results": {"notes": ["Within 1.5 eV of the Fermi level the density of states, per eV and atom and averaged over about 0.1 eV, is highest (1.63) at +0.55 eV. Within 1.5 eV of the Fermi level it is lowest (0.27) at the upper end of that range."]}, "run_times": {"this_property": ["Our DFT code, r²SCAN single point with density of states (16 atoms, 243 k-points, 1,445-point k-mesh for the density of states): 51 s on 16 vCPUs (Intel Xeon)."]}}